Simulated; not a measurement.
{"material": "amorphous Pr₀.₈Al₀.₂O₁.₅ on 4H-SiC", "family": "amorphous insulators on GaN and silicon carbide", "design": {"channel": "4H-SiC", "host": "Pr", "guest": "Al", "share": 0.2, "nitrogen": 0}, "what": "one cell of amorphous Pr₀.₈Al₀.₂O₁.₅", "formula": "Al8Pr32O60", "method": "Quenched from the melt with the learned potential PET-MAD, which also gave the vibrations, and relaxed with its cell in r²SCAN (our DFT code). The gap with vibrations is from one snapshot, so its difference from the gap at rest is noisy. A gap is at Γ. It passes over one filled level for every 20 anions, and up to as many empty ones that are spread over fewer than ten atoms. The optical permittivity is from r²SCAN in VASP.", "check_against_measurements": {"summary": "Barriers for holes were compared with 18 photoemission values from three groups, mostly of simple oxides on GaN. A change of insulator within one group's values was 0.63 eV off, against 1.03 eV for predicting no change, but among the metal oxides alone it was hardly better than predicting no change. Barriers for electrons failed the same check (1.6 eV off, no better than no change), and oxynitrides, the interface's own dipole and the other properties are unchecked.", "properties": {"barrier for holes": {"bar": "missed, with an error in a change of 0.63 eV, where 0.5 was allowed and predicting no change gives 1.03", "least_change_taken_as_resolved": "0.65 eV"}}, "failed": {"barrier for electrons": "an error in a change of 1.63 eV, against a bar of 0.50 and 1.60 for predicting no change"}}, "known_limit": "Against 12 measured cases on GaN and SiC, ten of this method's conduction edges were within about 0.8 eV, as often high as low. MgO's was about 3 eV too low, and that of an oxide of Al and Ti 1.5 eV too high. So a change in the barrier for electrons between insulators was no better than predicting none. Where our DFT code holds a lanthanide's 4f shell in the core, it uses pslibrary's PAW files with an added f projector. That projector was set by agreement with VASP, so a repeat in VASP isn't wholly independent.", "caveats": ["The learned potential treated Pr as La. DFT has Pr with its 4f shell in the core, so the edges leave out any 4f levels.", "By our own rule, a cell is partly crystallised if its cations' strongest Bragg peak is over half a perfect crystal's. Glassy ones have 0.15 to 0.4 of it, and some lie between.", "The hybrid's gaps of these glasses can miss those of real films by about 2 eV either way. Silica's is 9.9 eV against a measured 8.9 (Afanas'ev and Stesmans, 2000), and MgO's barriers on GaN are 2.3 eV for holes and 0.1 for electrons, against a measured 1.2 and 2.8 (Supardan and colleagues, 2019)."], "quench_ps": 13.8, "partly_crystallised": false, "density_g_cm3": 5.678, "optical_permittivity_zz": 3.849, "gap_ev": {"r2scan": 3.495, "hse06": 4.457, "dielectric_dependent_pbe0": 5.276, "dielectric_dependent_pbe0_with_vibrations": 4.867}, "cations": {"Al": {"anions_around": 4.0, "median_bond_angstrom": 1.758}, "Pr": {"anions_around": 6.406, "median_bond_angstrom": 2.444}}, "largest_force_left_ev_angstrom": 0.05, "structure_from_learned_potential": {"lattice_angstrom": [[11.957, 0.0, 0.0], [0.0, 11.957, 0.0], [0.0, 0.0, 11.957]], "sites_fractional": [["O", 0.4899, 0.998, 0.2229], ["Pr", 0.9449, 0.147, 0.4989], ["O", 0.722, 0.5913, 0.6707], ["O", 0.5166, 0.5419, 0.2363], ["Pr", 0.7652, 0.5023, 0.5038], ["Pr", 0.1211, 0.5227, 0.9625], ["O", 0.1088, 0.7178, 0.5486], ["Pr", 0.1985, 0.6928, 0.3772], ["O", 0.1505, 0.9296, 0.047], ["O", 0.0078, 0.4527, 0.1313], ["Pr", 0.278, 0.7694, 0.1236], ["O", 0.1346, 0.8504, 0.7381], ["Pr", 0.1287, 0.4901, 0.6324], ["O", 0.6114, 0.6436, 0.4714], ["O", 0.784, 0.7032, 0.1409], ["Al", 0.833, 0.7307, 0.0076], ["Pr", 0.6537, 0.043, 0.3233], ["Pr", 0.6636, 0.6875, 0.2975], ["O", 0.2979, 0.1032, 0.5213], ["Pr", 0.8717, 0.5622, 0.7833], ["O", 0.3742, 0.3575, 0.5224], ["O", 0.1941, 0.403, 0.8065], ["Pr", 0.105, 0.2761, 0.1621], ["Al", 0.6511, 0.019, 0.5912], ["O", 0.9763, 0.4038, 0.8913], ["O", 0.4377, 0.6267, 0.6457], ["O", 0.4656, 0.7788, 0.0822], ["O", 0.5408, 0.0237, 0.494], ["O", 0.9125, 0.2259, 0.1121], ["Pr", 0.0602, 0.9565, 0.2601], ["Pr", 0.8267, 0.0633, 0.0058], ["O", 0.7738, 0.2191, 0.3271], ["Al", 0.5783, 0.3223, 0.9993], ["O", 0.2204, 0.7112, 0.9517], ["O", 0.5957, 0.4113, 0.4356], ["O", 0.0062, 0.1623, 0.3135], ["O", 0.3431, 0.062, 0.9537], ["O", 0.1384, 0.1739, 0.9739], ["O", 0.9418, 0.4646, 0.6185], ["Pr", 0.5722, 0.6204, 0.0392], ["Pr", 0.1776, 0.9369, 0.556], ["Pr", 0.8387, 0.3907, 0.0279], ["Al", 0.877, 0.1662, 0.2414], ["O", 0.8666, 0.8658, 0.9577], ["O", 0.6765, 0.8587, 0.3863], ["O", 0.645, 0.4389, 0.0624], ["Pr", 0.3512, 0.0957, 0.3208], ["O", 0.9091, 0.7709, 0.6945], ["Pr", 0.6927, 0.8461, 0.8169], ["Pr", 0.5281, 0.2476, 0.5262], ["O", 0.7777, 0.4959, 0.2866], ["O", 0.2245, 0.5051, 0.4399], ["O", 0.8838, 0.1538, 0.8379], ["O", 0.2159, 0.0982, 0.1757], ["O", 0.6643, 0.9861, 0.9465], ["O", 0.087, 0.1124, 0.6316], ["O", 0.4882, 0.8681, 0.8393], ["Pr", 0.5046, 0.8152, 0.5146], ["Al", 0.2152, 0.1873, 0.6078], ["O", 0.2475, 0.6001, 0.1874], ["O", 0.1527, 0.3036, 0.5405], ["O", 0.8488, 0.6769, 0.4023], ["Al", 0.0521, 0.7414, 0.6806], ["O", 0.2332, 0.3856, 0.0504], ["O", 0.5245, 0.3208, 0.8599], ["Pr", 0.0596, 0.8223, 0.9135], ["O", 0.6941, 0.2284, 0.0002], ["Al", 0.2159, 0.0615, 0.0317], ["Pr", 0.8393, 0.8326, 0.5104], ["O", 0.3851, 0.7191, 0.3969], ["Pr", 0.4988, 0.9639, 0.0348], ["O", 0.2564, 0.3026, 0.3093], ["O", 0.9567, 0.6533, 0.9861], ["O", 0.2205, 0.9171, 0.36], ["Pr", 0.5755, 0.4987, 0.7492], ["O", 0.776, 0.059, 0.5286], ["O", 0.5218, 0.2058, 0.338], ["Pr", 0.9374, 0.6088, 0.2303], ["O", 0.6694, 0.8787, 0.6296], ["Pr", 0.4111, 0.0287, 0.7443], ["O", 0.7447, 0.4267, 0.8511], ["O", 0.0701, 0.7641, 0.2377], ["O", 0.3573, 0.8802, 0.6407], ["O", 0.8396, 0.0277, 0.2063], ["O", 0.0769, 0.6247, 0.7683], ["Pr", 0.4483, 0.5407, 0.4645], ["Pr", 0.3534, 0.4394, 0.1923], ["Pr", 0.6378, 0.3615, 0.2589], ["Pr", 0.3293, 0.2891, 0.9073], ["O", 0.5935, 0.0993, 0.6998], ["Al", 0.2495, 0.3592, 0.4436], ["O", 0.7254, 0.6823, 0.9173], ["O", 0.28, 0.1856, 0.7398], ["O", 0.9925, 0.9639, 0.4561], ["O", 0.4574, 0.307, 0.0805], ["Pr", 0.7103, 0.2403, 0.7889], ["Pr", 0.0529, 0.2403, 0.8152], ["O", 0.6575, 0.3467, 0.6384], ["Pr", 0.357, 0.7266, 0.7909], ["O", 0.4673, 0.5921, 0.8883]]}, "structure_after_r2scan": {"lattice_angstrom": [[11.184, 0.306, -0.016], [0.306, 12.208, 0.19], [-0.016, 0.19, 12.187]], "sites_fractional": [["O", 0.4956, 0.0066, 0.2066], ["Pr", 0.9277, 0.1417, 0.4864], ["O", 0.7052, 0.5821, 0.6611], ["O", 0.4993, 0.5232, 0.2631], ["Pr", 0.7882, 0.5371, 0.4953], ["Pr", 0.1292, 0.5252, 0.9664], ["O", 0.1064, 0.7618, 0.5629], ["Pr", 0.1489, 0.6836, 0.4024], ["O", 0.1715, 0.9284, 0.065], ["O", 0.9811, 0.4454, 0.114], ["Pr", 0.291, 0.7297, 0.1538], ["O", 0.1395, 0.8659, 0.7548], ["Pr", 0.1672, 0.4992, 0.6528], ["O", 0.6042, 0.6624, 0.4562], ["O", 0.7788, 0.7104, 0.1277], ["Al", 0.8411, 0.7488, 0.0032], ["Pr", 0.6575, 0.0461, 0.3102], ["Pr", 0.6323, 0.6912, 0.2668], ["O", 0.2987, 0.1097, 0.5324], ["Pr", 0.8677, 0.5766, 0.7754], ["O", 0.382, 0.3591, 0.5161], ["O", 0.2113, 0.4013, 0.8144], ["Pr", 0.1043, 0.2758, 0.1617], ["Al", 0.6246, 0.0056, 0.5703], ["O", 0.9764, 0.4218, 0.8694], ["O", 0.3729, 0.5853, 0.6445], ["O", 0.5012, 0.7516, 0.1085], ["O", 0.5199, 0.0216, 0.4629], ["O", 0.9188, 0.2168, 0.1128], ["Pr", 0.0854, 0.9623, 0.2596], ["Pr", 0.8384, 0.0632, 0.0111], ["O", 0.7859, 0.2166, 0.3302], ["Al", 0.5736, 0.3097, 0.0236], ["O", 0.2461, 0.7001, 0.9654], ["O", 0.6268, 0.4151, 0.4612], ["O", 0.0217, 0.1551, 0.3143], ["O", 0.3546, 0.0533, 0.9545], ["O", 0.135, 0.1697, 0.9722], ["O", 0.9587, 0.509, 0.6164], ["Pr", 0.6034, 0.6013, 0.9988], ["Pr", 0.1726, 0.9481, 0.5558], ["Pr", 0.8392, 0.3672, 0.9981], ["Al", 0.8873, 0.1598, 0.2398], ["O", 0.8822, 0.8799, 0.9613], ["O", 0.6798, 0.8566, 0.3604], ["O", 0.6434, 0.4219, 0.0814], ["Pr", 0.3562, 0.1075, 0.3286], ["O", 0.8945, 0.7833, 0.6972], ["Pr", 0.699, 0.8599, 0.7924], ["Pr", 0.5456, 0.2467, 0.5238], ["O", 0.7737, 0.5317, 0.2898], ["O", 0.2155, 0.5053, 0.4431], ["O", 0.8727, 0.1893, 0.8625], ["O", 0.2226, 0.1029, 0.1748], ["O", 0.6646, 0.0032, 0.9193], ["O", 0.0682, 0.1224, 0.6303], ["O", 0.4871, 0.8552, 0.8435], ["Pr", 0.4789, 0.8281, 0.4714], ["Al", 0.207, 0.1897, 0.6138], ["O", 0.2081, 0.5674, 0.1729], ["O", 0.1499, 0.3169, 0.5609], ["O", 0.9195, 0.6755, 0.4024], ["Al", 0.0517, 0.7625, 0.6959], ["O", 0.2277, 0.3749, 0.0497], ["O", 0.526, 0.3176, 0.8821], ["Pr", 0.0883, 0.8244, 0.9342], ["O", 0.6909, 0.2113, 0.0171], ["Al", 0.2236, 0.0604, 0.0376], ["Pr", 0.841, 0.8291, 0.4911], ["O", 0.3576, 0.7106, 0.3654], ["Pr", 0.5091, 0.936, 0.0317], ["O", 0.2426, 0.3021, 0.322], ["O", 0.9771, 0.6704, 0.0018], ["O", 0.2464, 0.9399, 0.3766], ["Pr", 0.5664, 0.475, 0.7406], ["O", 0.7496, 0.064, 0.5154], ["O", 0.5286, 0.2222, 0.3343], ["Pr", 0.9464, 0.6101, 0.2063], ["O", 0.6544, 0.8681, 0.6037], ["Pr", 0.3893, 0.0092, 0.7505], ["O", 0.7188, 0.4823, 0.8758], ["O", 0.0925, 0.7713, 0.2377], ["O", 0.3622, 0.8684, 0.6293], ["O", 0.8502, 0.0269, 0.206], ["O", 0.1, 0.6442, 0.7754], ["Pr", 0.4465, 0.5426, 0.4607], ["Pr", 0.348, 0.4195, 0.2011], ["Pr", 0.6579, 0.3761, 0.2778], ["Pr", 0.3271, 0.2721, 0.9199], ["O", 0.5695, 0.0737, 0.6867], ["Al", 0.241, 0.3618, 0.4519], ["O", 0.7408, 0.7095, 0.9028], ["O", 0.2641, 0.1792, 0.7492], ["O", 0.9852, 0.961, 0.4494], ["O", 0.4447, 0.2885, 0.0939], ["Pr", 0.6695, 0.1893, 0.8129], ["Pr", 0.0535, 0.2506, 0.8069], ["O", 0.6521, 0.3083, 0.6713], ["Pr", 0.3467, 0.7174, 0.7807], ["O", 0.4701, 0.588, 0.8701]]}, "run_times": ["r²SCAN and HSE06 on the channel's crystal in our DFT code (8 atoms): 8 s on 16 vCPUs (Intel Xeon).", "melt, quench and vibrations of the glass with PET-MAD, 6 runs (100 atoms): 2,205 to 2,374 s each on 4 vCPUs (AMD EPYC).", "r²SCAN relaxation of the glass in our DFT code, 6 runs (100 atoms): 181 to 1,459 s each on 16 vCPUs (AMD EPYC, Intel Xeon).", "levels of the glass in our DFT code, once with HSE06 and twice with dielectric-dependent PBE0, 6 runs (100 atoms): 278 to 537 s each on 16 vCPUs (AMD EPYC, Intel Xeon).", "melt and quench of the insulator on the channel with PET-MAD, 10 runs (270 atoms): 1,106 to 2,101 s each on 16 vCPUs (AMD EPYC).", "r²SCAN relaxation of the stack in our DFT code, 10 runs (366 atoms): 326 to 868 s each on 16 vCPUs (Intel Xeon)."]}